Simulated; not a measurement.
{"formula": "Ni4PtGa", "space_group": "Imma", "property": "electric field gradients and quadrupole couplings", "method": {"name": "r²SCAN", "program": "our DFT code", "known_error": "These runs use our DFT code's usual PAW data, as the ground state did."}, "notes": ["The gradients are for atoms at rest. Vzz is the tensor's principal value of largest size. A coupling is the size of eQVzz/h, for the isotope's tabulated quadrupole moment Q (Stone, IAEA, INDC(NDS)-0833, 2021). A site's number counts its element's sites in the structure's order.", "Spin–orbit coupling is left out, which can move the gradients at and beside Pt. In our tests it moved some heavy elements' by next to nothing, and Bi's in Bi₂Se₃ by over half.", "We haven't compared a gradient at Pt with measurement, so the known error doesn't cover it.", "The gradients are those of the magnetic state, whose order, uneven filling of the orbitals or slight distortion can give a site a gradient or an asymmetry that the structure's symmetry forbids. Where it makes a site's atoms differ, the largest is given. An NQR line leaves out the hyperfine field of that order, which would split it.", "The remaining notes are on the crystal's structure and ground state.", "r²SCAN can give a metal moments that are too large, or that the real one lacks, and can choose the wrong order."], "caution": "Some of these results are doubtful; see the notes after them.", "structure": {"cell": {"a": 4.184, "b": 15.613, "c": 4.388}, "sites": [["Ni", "8h", 0, 0.0837, 0.446], ["Ni", "8h", 0, 0.1618, 0.9318], ["Pt", "4e", 0, 0.25, 0.4451], ["Ga", "4a", 0, 0, 0]], "relaxed_in": "r²SCAN", "starting_structure": "a calculated one from the Alexandria database"}, "values": {"sites": {"Ni1": {"Vzz_1e21_V_per_m2": -0.81, "asymmetry": 0.85, "isotope": "61Ni", "quadrupole_coupling_size_MHz": 3.17, "highest_NQR_line_MHz": 1.77}, "Ni2": {"Vzz_1e21_V_per_m2": 0.8, "asymmetry": 0.96, "isotope": "61Ni", "quadrupole_coupling_size_MHz": 3.12, "highest_NQR_line_MHz": 1.78}, "Pt": {"Vzz_1e21_V_per_m2": 3.74, "asymmetry": 0.79, "Vzz_axis": "along c"}, "Ga": {"Vzz_1e21_V_per_m2": -7.91, "asymmetry": 0.77, "isotope": "69Ga", "quadrupole_coupling_size_MHz": 32.7, "highest_NQR_line_MHz": 17.9}}}, "ground_state": {"method": "r²SCAN", "program": "our DFT code", "energy_above_hull_meV_per_atom": 115, "magnetic_order": "ferromagnetic"}, "notes_on_the_results": {"notes": ["By Löwdin's projections in our DFT code, Pt's d orbitals hold 9.03 electrons, and dxy + dx²−y² − (dxz + dyz)/2 − dz² is 0.00, with z along the axis of Vzz. These counts move charge from anions to cations, so they compare only between sites with like neighbours, and to about 0.03 electron. A positive imbalance makes Vzz more positive, but uneven p orbitals, which aren't counted, often outweigh it.", "The gradient at Pt is what is left of large parts that cancel.", "The gradient at Ni1 and Ni2 is less sure than the known error says. In our repeats of gradients over 0.3 × 10²¹ V/m² that passed our other checks, our DFT code's and VASP's sizes differed by over a quarter at 17 of 48 sites of Ni, against 4% of the sites of most other elements.", "At Ni1, Ni2 and Ga, a coarser mesh of k-points may change the gradient by up to a quarter, or by 0.04 × 10²¹ V/m² where it is small.", "Where the asymmetry is near 1, Vzz's sign and axis say little."]}, "run_times": {"this_property": ["Our DFT code, r²SCAN single point with electric field gradients (12 atoms, 1,280 k-points, spin-polarised): 2.3 min on 16 vCPUs (Intel Xeon).", "Our DFT code, r²SCAN single point with electric field gradients on a coarser k-mesh as a check (12 atoms, 720 k-points, spin-polarised): 92 s on 16 vCPUs (Intel Xeon).", "Our DFT code, r²SCAN single point (12 atoms, 720 k-points, spin-polarised): 35 s on 16 vCPUs (AMD EPYC).", "Together these used 71 vCPU-minutes."]}}